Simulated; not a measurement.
{"formula": "ScRu2B3", "space_group": "Cmcm", "property": "plasma frequency and Fermi velocity", "method": {"name": "r²SCAN", "program": "The DFT code and BoltzTraP2 26.3.1", "known_error": "In our tests on 28 metals, its plasma frequencies missed the measured ones by 13% in the median and were mostly too high, most of all in the magnets Fe and FeSn, at 1.7 and 2.6 times the measured."}, "notes": ["BoltzTraP2 interpolated the bands from 275 irreducible k-points. The sums over the Fermi surface are at 300 K, without spin–orbit coupling. The plasma frequency is Drude's, unscreened. All electrons are taken to have one mean free path λ, which isn't calculated. Correlations that make electrons heavier are left out.", "These are the figures of the magnetic order that is given, and can change much with that order."], "caution": "The crystal's structure or ground state is in some doubt; see the notes after the results.", "values": {"plasma_frequency_eV": 2.26, "rms_fermi_velocity_1e5_m_per_s": 2.83, "resistivity_times_mean_free_path_1e-16_ohm_m2": 31.1, "lowest_plasma_frequency_eV": 1.61, "highest_plasma_frequency_eV": 3.03, "resistivity_times_mean_free_path_along_best_axis_1e-16_ohm_m2": 18.0, "resistivity_times_mean_free_path_along_worst_axis_1e-16_ohm_m2": 54.2, "spin_polarisation_of_current_percent": 17}, "structure": {"cell": {"a": 3.011, "b": 15.366, "c": 5.462}, "sites": [["Sc", "4c", 0, 0.3738, 0.25], ["Ru", "4a", 0, 0, 0], ["Ru", "4c", 0, 0.162, 0.25], ["B", "4c", 0, 0.5501, 0.25], ["B", "8f", 0, 0.2441, 0.593]], "relaxed_in": "r²SCAN", "starting_structure": "a calculated one from the Open Quantum Materials Database"}, "ground_state": {"method": "r²SCAN", "program": "dft", "energy_above_hull_meV_per_atom": 13, "magnetic_order": "ferromagnetic", "kind_of_order_is_decided_in_this_method": false}, "notes_on_the_results": {"notes": ["The plasma frequency is 3.03 eV along c, 1.89 along a and 1.61 along b, with a root mean square of 2.26.", "The resistivity times λ is 18.0 × 10⁻¹⁶ Ω m² along c, 45.0 along a and 54.2 along b, with a harmonic mean of 31.1.", "The mean plasma frequency is 1.73 eV for the majority spin and 1.45 eV for the minority spin, which add in squares. In these sums the two spins have 0.20 and 0.06 states per eV and atom, with root-mean-square velocities of 2.48 and 3.76 × 10⁵ m/s. With one relaxation time, the current's spin polarisation is 17%, in favour of the majority spin.", "The remaining notes are on the crystal's structure and ground state.", "The magnetic order is undecided, since the lowest states are too close to rank with confidence. DFT often gives a metal weak moments that the real one lacks, so this one's may not be real."]}, "run_times": {"this_property": ["r²SCAN single point with band energies, 3 runs (12 atoms, 864 k-points, spin-polarised): from 20 s (bands at 112 k-points) to 25 s (bands at 320 k-points) on 16 vCPUs (AMD EPYC), summing to 69 s.", "BoltzTraP2, band interpolation and Boltzmann transport, 2 runs (12 atoms, 9 bands): 3 s (112 irreducible k-points) and 3 s (275 irreducible k-points) on 4 vCPUs (AMD EPYC).", "Together these used 19 vCPU-minutes."]}}